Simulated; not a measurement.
{"formula": "ScSbTe3", "space_group": "Pnma", "property": "point defect", "of": {"defect": "Te on Sb's site"}, "method": {"name": "HSE06 supercell at one k-point, with the atoms held where r²SCAN+rVV10 left them after a search in PBEsol, and corrected for its size", "program": "VASP 6.6.1, with our DFT code for the band gap and the permittivities, and pydefect 0.10.1 for the correction", "known_error": "This sort of defect wasn't checked systematically, but donors' levels deeper than 0.1 eV were 0.3 eV from measured ones on average, and anion vacancies' 0.5 eV."}, "notes": ["Charges from +1 to −1 were calculated, in a supercell of 60 atoms whose images lie 10.5 Å apart. There, at one mean-value k-point, away from Γ, VASP relaxed eleven defect structures with PBEsol, and then, with r²SCAN+rVV10, the best at each charge that the defect held. A relaxation stops, often at its first step in the second functional, once it is predicted to gain under 4 meV more in the first or 8 meV in the second, and that gain is counted. One that runs out of steps may have up to 50 meV left. The size correction (after Kumagai and Oba) uses a static permittivity of 19 to 35 by axis.", "Only the nearest neighbours are listed, so longer bonds may be left out.", "The remaining notes are on the crystal's structure and ground state.", "Without spin–orbit coupling, a narrow gap in r²SCAN+rVV10 of a compound of Sb, Te, Hg or Tl can be too wide as well as too narrow.", "With spin–orbit coupling a gap in r²SCAN+rVV10 is usually too narrow, so it needn't be nearer the real one than the gap without."], "caution": "Some of these results are doubtful; see the notes after them.", "values": {"host_band_gap_eV": 1.15, "stable_charges": [1, 0, -1], "transition_levels": [{"charges": "+1/0", "above_valence_band_eV": 0.63, "below_conduction_band_eV": 0.52}, {"charges": "0/-1", "above_valence_band_eV": 0.65, "below_conduction_band_eV": 0.5}]}, "structure": {"cell": {"a": 10.54, "b": 4.187, "c": 14.708}, "sites": [["Sc", "4c", 0.1518, 0.25, 0.0357], ["Sb", "4c", 0.047, 0.25, 0.6447], ["Te", "4c", 0.1666, 0.25, 0.4688], ["Te", "4c", 0.2885, 0.25, 0.2102], ["Te", "4c", 0.4944, 0.25, 0.6212]], "relaxed_in": "r²SCAN+rVV10", "starting_structure": "a calculated one from the Alexandria database"}, "ground_state": {"method": "r²SCAN+rVV10", "program": "our DFT code", "energy_above_hull_meV_per_atom": 21, "magnetic_order": "none"}, "notes_on_the_results": {"notes": ["VASP then ran HSE06 on three of the defect's structures and on the perfect cell, with the atoms held. Those are the states that were stable in r²SCAN or might become so, and the hybrid hasn't tested any other charge. The valence-band top is the perfect cell's highest level, moved by r²SCAN's step from its k-point to the true top, and the gap of 1.2 eV is HSE06's by our DFT code. These values leave out spin–orbit coupling, which narrows the ground state's gap by 0.16 eV.", "As the Fermi level rises through the gap, the defect's charge goes from +1 to 0, then −1. (+1/0) lies 0.63 eV above the valence-band top and 0.52 eV below the conduction-band bottom. (0/−1) lies 0.65 eV above the valence-band top and 0.50 eV below the conduction-band bottom.", "Counting from the valence-band top, the study from r²SCAN+rVV10's energies, in the same gap, has (+1/0) at 0.54 eV; (0/−1) at 0.62 eV.", "At a charge of +1, it has 6 Te at 2.86 to 3.51 Å, where Sb had 6 Te at 2.88 to 3.50 Å. At a charge of 0, with one unpaired electron and 72% of the atoms' spin on two Te, it has 6 Te at 2.87 to 3.58 Å, where Sb had 6 Te at 2.88 to 3.50 Å, and lies 0.3 Å off the site. At a charge of −1, it has 5 Te at 2.89 to 3.62 Å, where Sb had 6 Te at 2.88 to 3.50 Å (of which 1 Te is now 3.59 Å away), and lies 0.5 Å off the site.", "Not every starting structure settled in the search for a distortion that traps an electron at a charge of +1, so a lower state at a charge of 0 may have been missed.", "The charge 0 is stable by only 0.01 eV, which is within this method's error, so it may not be stable at all.", "The remaining notes are on the crystal's structure and ground state.", "The ground state's band edges weren't searched for again with spin–orbit coupling, so its gap with that may be too wide."]}, "run_times": {"this_property": ["Our DFT code, r²SCAN single point, 2 runs (20 atoms): 11 s (16 k-points) and 35 s (60 k-points) on 4 vCPUs.", "Our DFT code, r²SCAN single point with band energies, 2 runs (20 atoms, 48 k-points): 9 s (bands at 12 k-points) and 27 s (bands at 75 k-points) on 16 vCPUs (AMD EPYC).", "Our DFT code, r²SCAN single point with band energies (20 atoms, 32 k-points, bands at 4 k-points): 28 s on 4 vCPUs (Intel Xeon 6975P-C).", "Our DFT code, HSE06 single point with band energies (20 atoms, 24 k-points, bands at 5 k-points): 6.2 min on 32 vCPUs (AMD EPYC).", "Our DFT code, r²SCAN DFPT Γ-point phonons, permittivity and Born charges with their ground state (20 atoms, 48 k-points, 180-point k-mesh for the density and further k-points of its own for the field's response): 19 s on one H100 GPU.", "Our DFT code, r²SCAN DFPT Γ-point phonons with their ground state (20 atoms, 144 k-points): 6.0 min on 16 vCPUs (AMD EPYC).", "pydefect, finite-size charge corrections, 12 runs: 2 to 3 s each on 4 vCPUs, summing to 32 s.", "Its runs, timed or not, include those on the perfect crystal, and the semilocal search for the defect's structures."]}}